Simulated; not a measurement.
{"formula": "MnSbS2Cl", "space_group": "Pnma", "property": "magnetic ground state among collinear orders", "method": {"name": "r²SCAN+rVV10", "program": "dft", "known_error": "On insulators without a U in our tests, it told rightly whether a magnet has a net moment or is an antiferromagnet in 124 of 135, missed measured ordered moments by 0.4 μB on average, and gave an order to 9 of 22 that really have none. Its competing phases and elements may have used one too. Put on one zero, their energies agreed within 0.13 meV per atom in nine of ten, but about one magnetic run in fifty ended in another state."}, "notes": ["The moments are spins alone, and a site's is that within a sphere whose radius is about 0.4 of its atom's shortest bond.", "The values with spin–orbit coupling rest on a further run, with no atom moved and the spins started along c. All the others leave it out.", "Without a U, the gap in r²SCAN+rVV10 of a compound with moments on an open d shell can be several times too narrow."], "caution": "Some of these results are doubtful; see the notes after them.", "structure": {"cell": {"a": 9.403, "b": 3.805, "c": 12.167}, "sites": [["Mn", "4c", 0.0004, 0.25, 0.2352], ["Sb", "4c", 0.3089, 0.25, 0.9638], ["S", "4c", 0.0522, 0.25, 0.6152], ["S", "4c", 0.2442, 0.25, 0.3227], ["Cl", "4c", 0.439, 0.25, 0.6124]], "relaxed_in": "r²SCAN+rVV10", "starting_structure": "a calculated one from the Materials Project"}, "values": {"magnetic_order": "antiferromagnetic", "kind_of_order_is_decided_in_this_method": true, "net_moment_μB_per_formula_unit": 0.0, "site_moments_μB": {"Mn": [4.31, -4.31]}, "with_spin_orbit": {"sizes_of_spin_moments_μB": {"Mn": 4.31}}, "without_it_on_the_same_k_points": {"sizes_of_spin_moments_μB": {"Mn": 4.31}}, "list_of_orders": [{"order": "the ground state's order (spins opposed in all of the Mn–Mn pairs at 3.80 Å, all at 4.74 Å, half at 6.05 Å and none at 6.08 Å)", "energy_meV_per_magnetic_atom": -30}, {"order": "spins opposed in none of the Mn–Mn pairs at 3.80 Å, all at 4.74 Å, all at 6.05 Å and all at 6.08 Å", "energy_meV_per_magnetic_atom": -26}, {"order": "spins opposed in none of the Mn–Mn pairs at 3.80 Å, all at 4.74 Å, none at 6.05 Å and all at 6.08 Å", "energy_meV_per_magnetic_atom": -24}, {"order": "spins opposed in all of the Mn–Mn pairs at 3.80 Å, half at 4.74 Å, half at 6.05 Å and half at 6.08 Å", "energy_meV_per_magnetic_atom": -22}, {"order": "parallel spins", "energy_meV_per_magnetic_atom": 0}]}, "measured": ["The measured magnetic order is antiferromagnetic, at 1.5 K, by neutron diffraction (Doussier et al., Journal of Solid State Chemistry, 2005).", "A real order can be non-collinear, or repeat over a longer distance than any of the few arrangements that are calculated."], "ground_state": {"method": "r²SCAN+rVV10", "program": "dft", "energy_above_hull_meV_per_atom": 0}, "notes_on_the_results": {"notes": ["By their coarse meshes of k-points, the list's energies can be several meV off.", "Spins are opposed in all of the Mn–Mn pairs at 3.81 Å and in all at 4.72 Å. The spins form (210) layers 1.5 Å apart, two up and two down.", "This is the lowest state found from 12 collinear starts. The list's distances and energies, per Mn, are from rougher runs with fewer k-points, on the structure relaxed from parallel spins. With the two compared states relaxed and with the full k-points, this state lies 32 meV per Mn below parallel spins. The list leaves out further states, from −19.7 up."]}}